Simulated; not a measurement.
{"formula": "Sb", "space_group": "R-3m", "property": "relaxed structure and ground state", "method": {"name": "B3LYP", "program": "dft", "in_general": "The crystal is relaxed with density functional theory in a plane-wave PAW code, using B3LYP, a hybrid functional that was fitted to molecules, with a fifth of exact exchange, with spin. DFT starts from a learned potential's guess (PET-MAD or PET-OMat) where that lies near the starting structure, and from the starting structure too where the guess goes far. A few collinear magnetic orders are tried wherever a moment survives, and the relaxation keeps the starting symmetry unless such an order lowers it. All this is at 0 K, for perfectly ordered crystals, without zero-point energy, spin–orbit coupling, a Hubbard U or long-range dispersion forces. Here r²SCAN relaxes each crystal first and searches its magnetic orders. B3LYP then relaxes it again on a coarser k-mesh, and its energy is corrected to the usual mesh by the change that r²SCAN shows between the two. In HSE06, where we tested it, that leaves an error of about 2 meV per atom in an insulator, and up to 20 in a metal. Where both functionals give a crystal no moments and a gap of over 0.15 eV, and r²SCAN shows that the coarser mesh displaces its structure, that is corrected in the same way."}, "caution": "Some of these results are doubtful; see the notes after them.", "structure": {"cell": {"a": 4.19, "c": 29.729}, "sites": [["Sb", "6c", 0, 0, 0.1935]], "relaxed_in": "B3LYP", "starting_structure": "a measured one from the Crystallography Open Database", "before_relaxation": {"space_group": "R-3m", "cell": {"a": 4.308, "c": 11.274}, "sites": [["Sb", "6c", 0, 0, 0.2335]]}}, "values": {"volume_Å3_per_atom": 75.33, "density_g_per_cm3": 2.68, "band_gap_eV": 2.36, "least_direct_gap_eV": 2.36, "magnetic_order": "none"}, "measured": ["The calculation began from the structure of COD 9009655 (Schiferl and Barrett, Journal of Applied Crystallography, 1969, doi:10.1107/S0021889869006443)."], "notes_on_the_results": {"notes": ["Relaxed Sb: space group R-3m, 2 atoms in the primitive cell, 75.33 Å³ per atom, 2.68 g/cm³", "Neighbours: Sb has 3 Sb at 2.90 Å [trigonal pyramid].", "The strongest bonds, judged by their lengths, form layers.", "Elemental Sb couldn't be calculated in B3LYP, so there is no formation energy.", "Magnetism: no moments.", "r²SCAN had relaxed the crystal to 31.58 Å³ per atom.", "Band gap (B3LYP): 2.36 eV, direct, at the zone-boundary point k = (0, 0, 1.5). On this structure r²SCAN's gap is 1.74 eV, from the zone-boundary point k = (0, 0, 1.5) to a point near k = (0.31, 0, 0.22), and its least direct gap is 1.86 eV. Here k is in the reciprocal axes of the conventional cell."], "on_the_method": {"caveats": ["Its layers, chains or molecules are all but unbound in this functional, so its volume probably depends on where the relaxation stopped."]}}, "run_times": {"this_calculation": ["r²SCAN single point, 3 runs (2 atoms): from 3 s (392 k-points, cell with vacuum) to 7 s (1,728 k-points) on 4 vCPUs, summing to 14 s.", "r²SCAN relaxation, 3 runs (2 atoms): from 9 s (320 k-points, 8 steps) to 42 s (15×15×15 k-mesh, 5 steps) on 4 vCPUs (Intel Xeon), summing to 82 s.", "B3LYP relaxation, unconverged (2 atoms, 9×9×9 k-mesh, 40 steps): 87 min on 16 vCPUs (AMD EPYC).", "B3LYP relaxation, 2 runs (2 atoms): 93 s (392 k-points, cell with vacuum, 2 steps) and 42 min (9×9×9 k-mesh, 16 steps) on 16 vCPUs.", "r²SCAN single point with band energies, 2 runs (2 atoms, 100 k-points): 3 s (bands at 31 k-points) and 4 s (bands at 61 k-points) on 4 vCPUs (AMD EPYC).", "B3LYP single point with band energies (2 atoms, 100 k-points, bands at 6 k-points): 44 s on 16 vCPUs (Intel Xeon).", "Together these used 35 vCPU-hours."]}}